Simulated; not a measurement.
{"material": "amorphous Zr₅₁Si₄₉ oxide", "nominal_atomic_percent": {"O": 66.67, "Si": 16.33, "Zr": 17.0}, "how_its_cells_were_made": "The learned potential PET-MAD-S 1.6 cooled 6 melts of about 100 atoms (starting temperature 3800 to 4300 K) at 84 to 94 K/ps, with its pressure corrected to DFT's, to 45% of their starting temperature, and then to 300 K in a few ps. VASP, in r²SCAN+rVV10 without spin, then relaxed each glass's atoms and volume at 0 K. Springs kept the hot anions from pairing. So fast a quench leaves more disorder than a real glass has, and the composition may really crystallise or unmix.", "cell": "Number 1 of 6. One cell's values scatter about the glass's.", "atoms_in_the_cell": {"O": 66, "Si": 16, "Zr": 17}, "structure": {"method": "A learned potential's quench, last relaxed in r²SCAN+rVV10 by our DFT code.", "cubic_cell_side_angstrom": 10.744, "positions_angstrom": {"O": [[2.81, 6.29, 9.75], [5.51, 6.67, 4.95], [0.15, 6.32, 5.3], [6.92, 2.91, 10.74], [6.13, 3.59, 4.91], [3.71, 2.88, 4.72], [0.94, 3.86, 9.15], [1.38, 5.05, 0.78], [6.95, 1.57, 3.18], [5.48, 3.82, 2.49], [6.74, 3.62, 7.4], [9.33, 7.28, 8.38], [4.17, 7.93, 8.3], [8.12, 0.39, 9.38], [1.7, 1.27, 9.73], [2.59, 6.25, 5.37], [4.27, 9.29, 10.61], [1.37, 9.07, 6.0], [7.06, 8.83, 9.94], [3.96, 5.08, 0.99], [10.02, 0.33, 4.09], [9.97, 3.07, 4.58], [1.96, 7.61, 1.44], [4.36, 1.44, 10.22], [10.65, 8.4, 3.29], [6.67, 9.12, 5.34], [8.49, 9.39, 2.81], [10.24, 5.63, 10.28], [6.15, 9.7, 7.66], [9.83, 8.23, 0.41], [4.34, 4.58, 6.56], [2.43, 0.05, 1.79], [3.15, 2.15, 7.78], [8.03, 6.73, 3.64], [2.56, 5.14, 3.16], [3.67, 10.48, 8.53], [10.54, 2.96, 0.62], [6.74, 0.15, 0.87], [8.41, 5.21, 6.0], [2.74, 2.93, 1.51], [1.84, 8.82, 9.55], [5.33, 6.77, 10.43], [9.36, 8.87, 5.45], [2.54, 8.59, 3.74], [10.19, 9.98, 8.08], [6.6, 6.36, 7.62], [1.08, 1.88, 3.2], [4.73, 4.25, 9.6], [0.73, 1.5, 5.94], [7.15, 7.89, 1.49], [4.69, 7.49, 2.5], [8.0, 4.02, 3.06], [7.85, 6.31, 10.48], [8.14, 0.33, 6.7], [6.05, 1.54, 8.37], [4.73, 1.42, 2.01], [4.04, 8.86, 5.83], [2.9, 0.18, 4.73], [8.49, 4.72, 8.57], [10.47, 5.86, 2.75], [1.25, 4.23, 6.54], [1.07, 6.76, 7.65], [5.72, 0.9, 5.76], [5.43, 9.9, 2.91], [10.13, 0.23, 0.85], [9.65, 1.95, 8.16]], "Si": [[0.05, 1.7, 4.49], [6.04, 0.53, 2.31], [6.73, 7.45, 10.72], [9.65, 9.52, 4.01], [0.35, 4.21, 10.56], [8.96, 6.09, 9.34], [3.41, 8.99, 9.21], [2.61, 4.53, 1.69], [2.7, 9.4, 5.17], [7.45, 5.08, 7.24], [6.67, 10.47, 6.28], [9.11, 0.39, 8.0], [3.2, 1.2, 9.11], [6.68, 3.2, 3.43], [4.21, 5.65, 10.17], [1.35, 5.83, 6.38]], "Zr": [[1.39, 6.89, 3.66], [10.52, 8.32, 6.97], [5.88, 10.6, 9.53], [1.04, 2.59, 7.59], [3.52, 8.94, 1.87], [4.3, 4.98, 4.71], [5.44, 7.85, 6.76], [8.59, 9.86, 0.54], [3.12, 1.55, 3.39], [9.21, 7.31, 2.17], [7.65, 2.63, 8.99], [1.0, 1.28, 1.0], [5.03, 2.65, 6.57], [6.32, 7.98, 3.55], [1.17, 7.17, 10.41], [9.27, 4.91, 4.27], [5.02, 3.12, 0.61]]}}, "density": {"method": "The volume that VASP's r²SCAN+rVV10 gave after the learned potential's quench.", "known_error": "It was 4% from the measured density (root mean square) in 45 oxide glasses and dense films.", "g_per_cm3": 4.09}, "thermal_conductivity": {"method": "Calculated by the harmonic theory of Allen and Feldman, in r²SCAN+rVV10 without spin, by our plane-wave PAW DFT code. That relaxed the cell's atoms again at its volume, to 0.003 eV/Å, and found its force constants by perturbation theory, at 500 eV and Γ. They were interpolated to 4×4×4 wavevectors, with the long-ranged forces of the Born charges. A mode's diffusivity sums its couplings to the others by the heat flux, and we gave that sum's delta function a Gaussian's standard deviation of 1.3 meV, which is four spacings of the lower half of the modes. The modes have Bose–Einstein statistics, and the structure is frozen at every temperature. Anharmonicity, the long free paths of sound waves, any electrons' heat and a film's interfaces are left out.", "known_error": "It usually reads low, and it failed its check on films. For about 55 bulk oxide glasses at room temperature, it gave a median 0.8 of the measured value, and 0.65 to 1.1 for eight in ten. About a quarter of those were measured as diffusivities, which we multiplied by our own heat capacities. For 19 oxide and nitride films the median was 0.8 too, but that range was 0.5 to 1.6, and it predicted the changes between one laboratory's films no better than assuming none. In–Zn and In–Ga–Zn oxides read 0.45 to 0.75, and no oxide of Hf or Zr could be checked. Other temperatures are nearly unchecked, and the cold values can be much lower still, as Si₃N₄'s was at 100 K.", "at_300_k_w_per_m_k": 0.86, "along_x_y_and_z_at_300_k_w_per_m_k": [0.863, 0.937, 0.781], "by_temperature_w_per_m_k": {"100 K": 0.431, "150 K": 0.598, "200 K": 0.715, "250 K": 0.799, "300 K": 0.86, "400 K": 0.942, "500 K": 0.991, "600 K": 1.02}}, "dielectric_response": {"method": "Perturbation theory in r²SCAN+rVV10 by our DFT code, on a shifted 2×2×2 mesh, with the ions' part from the harmonic modes at Γ. One soft mode can dominate that part in a cell.", "known_error": "These weren't themselves checked against measurements. In 356 oxide cells both constants were a median 2% above those of a method in VASP, whose static constant erred by about 25% against measured oxides. That one was 1.6 to 1.8 times too high for five of nine films with much La or Zr, and only 0.4 to 0.6 of the four highest measured constants, those of Nb₂O₅, SrTa₂O₆, LaLuO₃ and a bismuth borate.", "electronic_dielectric_constant": 3.54, "static_dielectric_constant": 13.3, "mean_born_charges_e": {"O": -2.13, "Si": 3.52, "Zr": 4.94}}, "run_times": ["r²SCAN+rVV10 relaxation, perturbation theory with a field and Allen–Feldman sums in our DFT code (99 atoms): 497 s on 16 vCPUs (AMD EPYC)."]}